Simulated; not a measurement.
{"property": "core-level binding energies and their shifts (XPS)", "surface": "Ru(0001), with a quarter layer of O in hcp hollows (2×2)", "species": "Si(nPr)Cl3 (trichloro(propyl)silane), adsorbed whole. 1 of its Cl is bonded to 1 Ru of the surface.", "structure_from": "r²SCAN+rVV10 in our DFT code relaxed it, after a search with a learned potential. It's the lowest structure found in which the adsorbate stays whole, but the search also met a lower product of a reaction. In that functional it lies at -1.17 eV from the clean slab and the free adsorbate.", "series": ["Core levels after adsorption of Si(nPr)Cl3 on metals with adsorbed O, changing the metal, with its usual cover of O", "Core levels after adsorption of Si(nPr)Cl3 on the metals, nitrides and oxides that meet in selective deposition, changing the surface", "Core levels after adsorption of Si(nPr)Cl3 on Ru(0001), changing how the surface is ended"], "slab": "The slab was cut from the bulk crystal, with 4 atomic layers. The lowest 2 are held at the bulk's places. Here its cell has 64 Ru, 4 O, Si, 3 C, 7 H and 3 Cl in all, on 1.01 nm², which makes 0.99 of the added species per nm².", "definition": "A binding energy is the energy that takes one electron out of that atom's core shell, with the other electrons relaxed and the nuclei held, as in the main line of an X-ray photoelectron spectrum (XPS). It counts from the Fermi level. For a shift from a gas, the clean face's work function is added. A shift is this line less the other, so that a positive one is a higher binding energy. Its initial-state part is the change in the depth of the shell's Kohn–Sham level without a hole, and its final-state part is the rest, which is negative where the hole is better screened. Satellites, multiplets and vibrations are left out.", "method": "Plane-wave PAW DFT in VASP 6.6.1, in r²SCAN, RPBE and PBEsol, all on that one structure, with a cutoff of 450 eV, real-space projectors, Gaussian smearing of 0.15 eV, a shifted 3×3 mesh, and the Coulomb kernel cut off across the vacuum. The PAW files are Ru, O, Si_GW, C, H and Cl_GW. Each energy is the difference of two self-consistent total energies, with and without the hole (ΔSCF). The hole is spherical and has no spin, and the rest of the core is frozen. The runs have no spin. The electron goes to the Fermi level. Our own classical correction, for a charge and its mirror image with the calculated dipole, takes out the repulsion of the hole's periodic images. Charges are Bader's, from critic2, and count the hole's own. They're only a rough guide to a shift, since a hole makes its atom's basin swell, and the border between two atoms of one element moves easily. So a species' gain of Bader electrons overstates what the hole draws from the slab, most of all where its atom is bonded to the surface. A bond here is a distance within about 0.4 Å of the sum of two covalent radii.", "scale": "The calculation gives only differences, so each functional is made to match one measured line of each element, which no shift depends on: Si 2p3/2 at 107.1 eV in SiH4 gas (our estimate from the 107.3 eV that Ozaki et al., 2016 give for Si 2p, which we take for the doublet's centre); Cl 2p3/2 at 207.39 eV in HCl gas (as given by Beach, 1985); C 1s at 290.84 eV in CH4 gas (as given by Wang and Chong, 2025); Ru 3d5/2 at 280 eV from the Fermi level in ruthenium (as given by the X-Ray Data Booklet).", "known_errors": "Our lab check was on faces of metals, clean and with atoms or small molecules. r²SCAN missed 19 measured shifts of the substrate's own top atoms by 0.07 eV on average, or 20% of their mean size (RPBE by 0.06 eV and PBEsol by 0.06 eV), and by 0.1 at most, and had the right sign in 15 of the 15 of 0.2 eV or more. It missed 34 binding energies by 0.20 eV on average, or 0.05% (RPBE by 0.26 eV and PBEsol by 0.27 eV), and by 0.7 at most. In a change of those from one species or surface to another it missed by 0.29 eV, or 23% of the changes' mean size. That met our own marks. It had no case like this one, with such a species on this sort of substrate, so these values' errors may be larger. On the molecules by which we chose the PAW files, r²SCAN's shifts differed on average from those of all-electron PySCF, whose whole core relaxes, by 0.18 eV for Si (7%; 6 molecules; 0.11 eV in the final-state part alone), 0.09 eV for Cl (3%; 7 molecules; 0.03 eV in the final-state part alone), 0.05 eV for C (1%; 10 molecules; 0.03 eV in the final-state part alone) and 0.34 eV for Ru (5%; 3 molecules; 0.07 eV in the final-state part alone). In tests on Al, Cu or Ru, a line moved by 0.02 eV on average and 0.07 at most with the holes twice as far apart, at the same coverage (6 holes, in PBEsol); by 0.01 eV on average and 0.02 at most with a finer k-mesh (6 holes, in PBEsol); by 0.04 eV on average and 0.14 at most with a cutoff of 600 eV and exact projectors (6 holes, in r²SCAN). At the top of a tall species the holes' distance moved one by 0.11 eV. No thicker slab of a metal was tested. No shift of a surface species from a free molecule was checked against measurements, and such a one also has the error of the face's vacuum level. The lines are for this coverage, and include the field of the species in the other cells. In three PBEsol tests outside metals, a quarter of the coverage moved a line by 0.14 to 0.37 eV, or 14 to 27% of the species' change to the vacuum level. A line also depends on its structure: bonds 0.02 Å shorter moved one molecule's Hf 4f by 0.22 eV.", "substrate": {"about": "Its own lines are of a hole in a supercell of 96 atoms of the bulk crystal, at the slab's calculated lattice. The scales' crystals have lattices of their own, so even a pure metal's line can differ a little from the one that sets its scale.", "binding_energy_eV": {"Ru 3d5/2": {"r²SCAN": 279.99, "RPBE": 280.0, "PBEsol": 279.99}}, "clean_face's_work_function_eV": {"r²SCAN": 5.21, "RPBE": 5.02, "PBEsol": 5.3}, "work_function_with_the_species_in_r²SCAN_eV": 4.56}, "lines": [{"line": "Si 2p3/2", "atom": "Si1", "which_is": "Si in Si(nPr)Cl3, bonded to C and 3 Cl", "atoms_like_it_with_itself": 1, "bond_lengths_ang": {"C": [1.85], "Cl": [2.03, 2.04, 2.11]}, "height_over_the_clean_face's_outermost_heavy_atom_ang": 2.7, "binding_energy_eV": {"r²SCAN": 102.77, "RPBE": 102.58, "PBEsol": 102.51}, "shifts": [{"from": "free Si(nPr)Cl3's Si bonded to C and 3 Cl", "eV": {"r²SCAN": -0.92, "RPBE": -1.08, "PBEsol": -0.95}, "initial-state_part_in_r²SCAN_eV": 1.02, "final-state_part_in_r²SCAN_eV": -1.94}], "in_r²SCAN": {"bader_charge_without_and_with_the_hole_e": [2.81, 1.87], "species'_gain_of_bader_electrons_with_the_hole": 0.62, "correction_for_the_hole's_images_already_included_eV": -0.07}}, {"line": "Cl 2p3/2", "atom": "Cl2", "which_is": "Cl in Si(nPr)Cl3, bonded to Si, and to Ru of the surface", "atoms_like_it_with_itself": 1, "bond_lengths_ang": {"Si": [2.11], "surface Ru": [2.62]}, "height_over_the_clean_face's_outermost_heavy_atom_ang": 1.4, "binding_energy_eV": {"r²SCAN": 200.01, "RPBE": 199.96, "PBEsol": 199.9}, "shifts": [{"from": "free Si(nPr)Cl3's Cl bonded to Si", "eV": {"r²SCAN": -0.93, "RPBE": -1.07, "PBEsol": -0.93}, "initial-state_part_in_r²SCAN_eV": 1.39, "final-state_part_in_r²SCAN_eV": -2.32}], "in_r²SCAN": {"bader_charge_without_and_with_the_hole_e": [-0.71, -0.1], "species'_gain_of_bader_electrons_with_the_hole": 0.4, "correction_for_the_hole's_images_already_included_eV": -0.06}}, {"line": "C 1s", "atom": "C3", "which_is": "C in Si(nPr)Cl3, bonded to 2 H, C and Si", "atoms_like_it_with_itself": 1, "bond_lengths_ang": {"H": [1.1, 1.1], "C": [1.53], "Si": [1.85]}, "height_over_the_clean_face's_outermost_heavy_atom_ang": 2.5, "binding_energy_eV": {"r²SCAN": 284.47, "RPBE": 284.51, "PBEsol": 284.45}, "shifts": [{"from": "free Si(nPr)Cl3's C bonded to 2 H, C and Si", "eV": {"r²SCAN": -0.93, "RPBE": -1.03, "PBEsol": -0.95}, "initial-state_part_in_r²SCAN_eV": 0.82, "final-state_part_in_r²SCAN_eV": -1.75}], "in_r²SCAN": {"bader_charge_without_and_with_the_hole_e": [-0.74, -1.42], "species'_gain_of_bader_electrons_with_the_hole": 0.34, "correction_for_the_hole's_images_already_included_eV": -0.15}}, {"line": "Cl 2p3/2", "atom": "Cl4", "which_is": "Cl in Si(nPr)Cl3, bonded to Si", "atoms_like_it_with_itself": 2, "bond_lengths_ang": {"Si": [2.04]}, "height_over_the_clean_face's_outermost_heavy_atom_ang": 4.6, "doubt": "With a hole in every cell the work function is under 2 eV, so the species probably draws too many electrons. In one such test, putting the holes twice as far apart cut those by 30%, and the line by 0.11 eV. The hole draws much of an electron from the slab, although it lies over 4 Å above the surface. That state may be weak in a spectrum, whose main line would then lie higher.", "binding_energy_eV": {"r²SCAN": 200.42, "RPBE": 200.35, "PBEsol": 200.24}, "shifts": [{"from": "free Si(nPr)Cl3's Cl bonded to Si", "eV": {"r²SCAN": -0.52, "RPBE": -0.67, "PBEsol": -0.58}, "initial-state_part_in_r²SCAN_eV": 0.83, "final-state_part_in_r²SCAN_eV": -1.35}], "in_r²SCAN": {"bader_charge_without_and_with_the_hole_e": [-0.74, -0.08], "species'_gain_of_bader_electrons_with_the_hole": 0.53, "range_of_the_like_atoms'_initial-state_shifts_from_this_one_eV": [0.0, 0.06], "correction_for_the_hole's_images_already_included_eV": -0.29}}, {"line": "C 1s", "atom": "C5", "which_is": "C in Si(nPr)Cl3, bonded to 3 H and C", "atoms_like_it_with_itself": 1, "bond_lengths_ang": {"H": [1.09, 1.09, 1.12], "C": [1.52]}, "height_over_the_clean_face's_outermost_heavy_atom_ang": 1.9, "binding_energy_eV": {"r²SCAN": 284.24, "RPBE": 284.24, "PBEsol": 284.13}, "shifts": [{"from": "free Si(nPr)Cl3's C bonded to 3 H and C", "eV": {"r²SCAN": -1.34, "RPBE": -1.47, "PBEsol": -1.38}, "initial-state_part_in_r²SCAN_eV": 1.08, "final-state_part_in_r²SCAN_eV": -2.42}], "in_r²SCAN": {"bader_charge_without_and_with_the_hole_e": [-0.04, -1.11], "species'_gain_of_bader_electrons_with_the_hole": 0.34, "correction_for_the_hole's_images_already_included_eV": -0.08}}, {"line": "C 1s", "atom": "C6", "which_is": "C in Si(nPr)Cl3, bonded to 2 H and 2 C", "atoms_like_it_with_itself": 1, "bond_lengths_ang": {"H": [1.09, 1.09], "C": [1.52, 1.53]}, "height_over_the_clean_face's_outermost_heavy_atom_ang": 2.5, "binding_energy_eV": {"r²SCAN": 284.93, "RPBE": 284.96, "PBEsol": 284.86}, "shifts": [{"from": "free Si(nPr)Cl3's C bonded to 2 H and 2 C", "eV": {"r²SCAN": -0.87, "RPBE": -0.96, "PBEsol": -0.89}, "initial-state_part_in_r²SCAN_eV": 0.78, "final-state_part_in_r²SCAN_eV": -1.65}], "in_r²SCAN": {"bader_charge_without_and_with_the_hole_e": [0.07, -1.07], "species'_gain_of_bader_electrons_with_the_hole": 0.3, "correction_for_the_hole's_images_already_included_eV": -0.16}}, {"line": "Ru 3d5/2", "atom": "Ru7", "which_is": "surface Ru bonded to 9 Ru, and to Cl of the species", "atoms_like_it_with_itself": 1, "bond_lengths_ang": {"Ru": "2.58 to 2.72", "species Cl": [2.62]}, "height_over_the_clean_face's_outermost_heavy_atom_ang": -1.2, "binding_energy_eV": {"r²SCAN": 279.58, "RPBE": 279.61, "PBEsol": 279.64}, "shifts": [{"from": "the substrate's own line", "eV": {"r²SCAN": -0.41, "RPBE": -0.39, "PBEsol": -0.35}, "initial-state_part_in_r²SCAN_eV": -0.38, "final-state_part_in_r²SCAN_eV": -0.03}], "in_r²SCAN": {"bader_charge_without_and_with_the_hole_e": [0.05, -0.23], "correction_for_the_hole's_images_already_included_eV": 0.0}}], "agreement_of_the_functionals": {"shifts_whose_sign_they_agree_on": 7, "shifts_whose_sign_they_disagree_on": 0, "their_mean_span": "0.12 eV, or 14% of the shifts' mean size"}, "clean_face's_top_atoms'_binding_energies_in_r²SCAN_eV": ["Ru bonded to O and 9 Ru, 1.1 Å deep: 280.10", "Ru bonded to 9 Ru, 1.2 Å deep: 279.49", "Ru bonded to 12 Ru, 3.2 Å deep: 280.20"], "structure": {"about": "In Å, with z along the outward normal. The atoms with lines are numbered, and the rest of the species and the slab's nearest atoms follow.", "cell_ang": [[10.788, 0.0, 0.0], [-5.394, 9.343, 0.0], [0.0, 0.0, 23.0]], "atoms": ["Si1 0.00 0.00 0.00", "Cl2 -1.46 0.77 -1.31", "C3 1.63 0.83 -0.28", "Cl4 -0.76 0.45 1.84", "C5 4.10 0.67 -0.79", "C6 2.89 -0.04 -0.19", "Ru7 -1.32 0.69 -3.92", "H 4.33 1.61 -0.29", "H 3.86 0.96 -1.84", "H 4.99 0.03 -0.80", "H 2.72 -0.98 -0.73", "H 3.09 -0.30 0.85", "H 1.57 1.30 -1.27", "H 1.68 1.67 0.43", "Cl 0.00 -2.03 -0.17", "Ru 4.06 0.70 -3.95", "O 1.36 -0.86 -2.76", "Ru -1.33 -0.89 -5.96", "Ru 0.04 1.49 -5.96", "Ru -2.70 1.49 -5.96", "Ru 1.37 0.79 -3.90", "Ru -0.06 -1.70 -3.89", "Ru -2.60 -1.70 -3.88", "Ru -4.03 0.78 -3.88", "Ru 0.11 3.00 -3.88", "Ru -2.76 3.00 -3.88", "O 6.76 -0.86 -2.74", "O -6.72 3.80 -2.73", "Ru 2.64 3.00 -3.88", "Ru 2.80 -1.69 -3.88", "Ru -5.29 2.99 -3.87", "O -1.32 3.81 -2.74", "Ru 5.34 -1.69 -3.88"]}, "run_times": ["the ground state of a slab in VASP, in PBEsol and then RPBE and then r²SCAN (82 atoms): 1,391 s on 16 vCPUs (AMD EPYC).", "a core hole of a slab in VASP, in PBEsol and then RPBE and then r²SCAN, 7 runs (82 atoms): 1,736 to 2,461 s each on 16 vCPUs (AMD EPYC)."]}